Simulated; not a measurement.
{"formula": "GaAlSe3", "space_group": "Cmc2_1", "property": "refractive index and optical absorption", "method": {"name": "r²SCAN+rVV10 by independent particles, moved to HSE06's gap, without excitons, local fields, phonons or spin–orbit coupling", "program": "dft", "known_error": "In our tests on 54 crystals with direct gaps over 1.2 eV, it missed the refractive index measured below the gap by 3% on average, while Abbe numbers were about a quarter too high, and absorption near the edge was often only half the measured."}, "notes": ["Local fields would lower the index and the absorption most for light polarised perpendicular to its layers. In our tests on four layered semiconductors, that index less the one within the layers was 0.2 to 0.6 too high, so a large birefringence may be half the real one, and a small one many times too small or of the wrong sign.", "The onsets share the error of HSE06's gap. In our tests on 150 semiconductors to which it gave 1 to 4 eV, HSE06 missed the measured gap by 0.3 eV on average, and was up to about 1 eV too narrow in ionic ones.", "The remaining notes are on the crystal's structure and ground state.", "The gap in r²SCAN+rVV10 is typically 20 to 30% too narrow, by our tests."], "caution": "Some of these results are doubtful; see the notes after them.", "structure": {"cell": {"a": 3.782, "b": 19.548, "c": 6.189}, "sites": [["Ga", "4a", 0, 0.1206, 0], ["Al", "4a", 0, 0.3308, 0.0625], ["Se", "4a", 0, 0.1083, 0.3783], ["Se", "4a", 0, 0.2276, 0.7962], ["Se", "4a", 0, 0.4335, 0.3305]], "relaxed_in": "r²SCAN+rVV10", "starting_structure": "a calculated one from the Alexandria database"}, "values": {"refractive_index_at_long_wavelengths": 2.65, "electronic_permittivity": 7.0, "refractive_index_at_589_nm": 2.83, "refractive_index_at_589_nm_by_polarisation": {"along a": 2.82, "along b": 2.7, "along c": 2.96}, "birefringence_at_long_wavelengths": 0.218, "birefringence_at_589_nm": 0.265, "abbe_number": null, "onset_of_direct_absorption_at_1_per_μm_eV": 2.92, "onset_above_band_gap_eV": 0.31, "onset_of_direct_absorption_at_10_per_μm_eV": 3.61, "direct_absorption_at_589_nm_per_μm": 0, "efficiency_of_an_ideal_solar_cell_0.5_μm_thick_by_direct_absorption_percent": 5.2}, "ground_state": {"method": "r²SCAN+rVV10", "program": "dft", "energy_above_hull_meV_per_atom": 15, "magnetic_order": "none"}, "notes_on_the_results": {"notes": ["Every transition is moved up by 0.44 eV, which makes the least direct gap 2.74 eV, as in HSE06. The band gap in HSE06 is 2.62 eV, and without phonons nothing is absorbed between the two.", "The transition across r²SCAN+rVV10's least direct gap, at Γ, is weak: its Kane energy 2|p|²/m is 0.10 eV, as a mean over polarisations (0.00 along a, 0.00 along b and 0.29 along c). The first transition at that point whose mean Kane energy is 1 eV or more lies 0.08 eV higher.", "Some polarisation reaches 1 per μm at 2.85 eV, and at 3.04 eV all of them do, a spread of 0.19 eV. By axis, it is first reached at 2.98 eV along a, 2.85 eV along b and 3.04 eV along c.", "Up to 10 eV, the mean ε₂, smoothed by 0.1 eV, has a peak of 12 at 7.1 eV.", "The mean index rises by 0.1631 from 656 to 486 nm, for an Abbe number of 11.2, which doesn't count, since the crystal absorbs at or near those wavelengths.", "Sunlight (AM1.5G) offers 4.9 mA/cm² above the band gap of 2.62 eV, of which a film 500 nm thick on a mirror, with no reflection at its front, absorbs 2.5 by direct transitions. With only the radiative loss of a perfect absorber with that gap, a film's efficiency would be 5.2%.", "Spin–orbit coupling, which is left out, narrows the band gap by 0.07 eV, and may move the onsets by as much."]}, "run_times": {"this_property": ["HSE06 single point with band energies (10 atoms, 48 k-points, bands at 5 k-points): 43 s on 16 vCPUs (AMD EPYC).", "r²SCAN+rVV10 single point with independent-particle optics (10 atoms, 80 k-points, 40-point k-mesh for the optics, 107 bands, k·p interpolation between the k-points): 54 s on 4 vCPUs (AMD EPYC).", "r²SCAN+rVV10 single point with independent-particle optics (10 atoms, 80 k-points, 1 k-point for the optics, 18 empty bands): 36 s on 4 vCPUs (AMD EPYC).", "Together these used 17 vCPU-minutes."]}}